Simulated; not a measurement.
{"formula": "BaSmCuS3", "space_group": "Cmcm", "property": "Seebeck coefficient against doping and temperature", "of": {"carriers": "electrons"}, "method": {"name": "Boltzmann equation at a constant relaxation time, on r²SCAN's bands with spin–orbit coupling", "program": "VASP 6.6.1 and BoltzTraP2 26.3.1", "known_error": "In our only tests with gaps over 1 eV in r²SCAN, on three oxides and TiCoSb, whose gaps reach 2.2 eV, it fell short of all 14 measured coefficients, typically by a third."}, "notes": ["The bands are VASP's, with its own PAW files, since our DFT code can't give spin–orbit coupling with the PAW files that we made to hold 4f in the core. So their gap without the coupling can differ from the ground state's.", "BoltzTraP2 interpolated the bands from 161 k-points that symmetry leaves distinct, and misses further points near the edges by about 2 meV.", "Each mass is that of one parabolic band with as many electrons and the same conductivity or Seebeck coefficient.", "The values without an axis are for grains of all orientations side by side.", "While one sign of carrier conducts, the coefficient depends on how the relaxation time changes with energy, and not on its length. The second set of values has scattering in proportion to the density of states, which in doped crystals missed measurements by more, nearly always falling short, and sometimes had the wrong sign.", "The highest power factor is sought among the dopings of 10¹⁷ to 10²¹ per cm³ that give the coefficient the carriers' own sign, and leave the Fermi level within 0.5 eV of the gap.", "Doping only moves the Fermi level in the static crystal's bands, which is crude at 10²¹ per cm³. Phonon drag and polarons are left out, and whether the crystal can be so doped or so heated isn't calculated.", "The remaining notes are on the crystal's structure and ground state.", "Sm is calculated as trivalent, with its 4f electrons held in the core, so their moment and levels are left out. Its PAW file is pslibrary's, regenerated with an added f projector that was set by agreement with VASP.", "Sm's empty 4f level may really lie below the conduction band, and narrow the gap.", "r²SCAN puts Cu's and Ag's filled d levels too high, so such a compound's gap is typically 0.6 to 1.1 eV too narrow, and can close."], "caution": "Some of these results are doubtful; see the notes after them.", "values": {"net_doping_per_cm3": [1e+18, 1e+19, 1e+20, 1e+21], "seebeck_coefficient_microvolt_per_K": {"300 K": [-440, -246, -88, null], "600 K": [-530, -334, -152, -42], "900 K": [-583, -386, -197, -62]}, "seebeck_coefficient_with_scattering_by_density_of_states_microvolt_per_K": {"300 K": [-391, -202, -61, null], "600 K": [-482, -287, -113, -16], "900 K": [-533, -336, -152, -28]}, "seebeck_coefficient_by_axis_microvolt_per_K": {"a": {"300 K": [-440, -247, -89, null], "600 K": [-532, -335, -154, -48], "900 K": [-586, -390, -201, -71]}, "b": {"300 K": [-441, -247, -88, null], "600 K": [-530, -333, -150, -26], "900 K": [-580, -382, -192, -38]}, "c": {"300 K": [-438, -244, -86, null], "600 K": [-526, -330, -148, -40], "900 K": [-577, -380, -190, -56]}}, "conductivity_over_relaxation_time_1e18_per_ohm_m_s": {"300 K": [0.047, 0.47, 4.6, null], "600 K": [0.046, 0.46, 4.5, 39], "900 K": [0.045, 0.45, 4.4, 38]}, "conductivity_over_relaxation_time_by_axis_1e18_per_ohm_m_s": {"a": {"300 K": [0.077, 0.77, 7.6, null], "600 K": [0.076, 0.76, 7.6, 72], "900 K": [0.076, 0.76, 7.5, 72]}, "b": {"300 K": [0.033, 0.33, 3.3, null], "600 K": [0.033, 0.33, 3.2, 24], "900 K": [0.032, 0.32, 3.1, 23]}, "c": {"300 K": [0.03, 0.3, 2.8, null], "600 K": [0.029, 0.29, 2.8, 21], "900 K": [0.027, 0.27, 2.7, 21]}}, "undoped_seebeck_coefficient_microvolt_per_K": {"900 K": -453}, "undoped_seebeck_coefficient_with_scattering_by_density_of_states_microvolt_per_K": {"900 K": -754}, "undoped_seebeck_coefficient_by_axis_microvolt_per_K": {"a": {"900 K": -478}, "b": {"900 K": -506}, "c": {"900 K": -333}}, "undoped_conductivity_over_relaxation_time_1e18_per_ohm_m_s": {"900 K": 0.0014}, "undoped_conductivity_over_relaxation_time_by_axis_1e18_per_ohm_m_s": {"a": {"900 K": 0.0024}, "b": {"900 K": 0.00097}, "c": {"900 K": 0.00095}}, "undoped_carriers_of_each_sign_per_cm3": {"900 K": 2.5e+16}, "fermi_level_above_the_conduction_band_bottom_eV": {"300 K": [-0.07, 0.0, 0.11, null], "600 K": [-0.19, -0.06, 0.09, 0.5], "900 K": [-0.33, -0.15, 0.06, 0.49]}, "conductivity_mass_in_electron_masses": {"300 K": [0.6, 0.6, 0.61, null], "600 K": [0.61, 0.61, 0.62, 0.72], "900 K": [0.63, 0.63, 0.64, 0.73]}, "seebeck_mass_in_electron_masses": {"300 K": [0.66, 0.66, 0.67, null], "600 K": [0.66, 0.66, 0.67, 0.71], "900 K": [0.67, 0.67, 0.67, 0.7]}, "highest_power_factor_over_relaxation_time_1e10_W_per_m_K2_s": {"300 K": 3.8, "600 K": 11, "900 K": 19}, "doping_at_that_power_factor_per_cm3": {"300 K": 5e+19, "600 K": 1e+20, "900 K": 2e+20}, "seebeck_coefficient_at_that_power_factor_microvolt_per_K": {"300 K": -130, "600 K": -131, "900 K": -137}, "gap_of_these_bands_eV": 1.37}, "structure": {"cell": {"a": 4.057, "b": 13.561, "c": 10.436}, "sites": [["Ba", "4c", 0, 0.2557, 0.25], ["Sm", "4a", 0, 0, 0], ["Cu", "4c", 0, 0.5317, 0.25], ["S", "4c", 0, 0.9331, 0.25], ["S", "8f", 0, 0.367, 0.5693]], "relaxed_in": "r²SCAN", "starting_structure": "a calculated one from the Open Quantum Materials Database"}, "ground_state": {"method": "r²SCAN", "program": "our DFT code", "energy_above_hull_meV_per_atom": 0, "magnetic_order_without_4f_moments": "none"}, "notes_on_the_results": {"notes": ["The bands have a gap of 1.37 eV, against a gap of 1.38 eV without spin–orbit coupling. The 4f electrons of Sm are held in the core. That leaves out their moments, which would scatter the carriers, and their levels, which may lie in the gap and trap them.", "Within 0.3 eV of their bottom, the conduction bands have minima at the zone-boundary point k = (0, 1, 0) (one valley). Here k is in the reciprocal axes of the conventional cell. Valleys with a barrier of under 15 meV between them count as one.", "The undoped values hang on the gap, and the coefficient above all on the assumption that electrons and holes have the same relaxation time. At 900 K they hold only for a perfect crystal, since a real one's defects can outnumber so few carriers. At 300 and 600 K the gap is too wide for the sums to give them.", "A null Seebeck coefficient at one doping is where the Fermi level would lie over 0.5 eV beyond the gap, which wasn't calculated.", "The remaining notes are on the crystal's structure and ground state.", "Learned potentials relaxed some other structures of this formula and put them higher, and DFT didn't calculate them, so one may still be lower."]}, "run_times": {"this_property": ["VASP, r²SCAN single point, 2 runs (12 atoms): 72 s (24 k-points, light settings) and 3.9 min (80 k-points) on 4 vCPUs (AMD EPYC).", "VASP, r²SCAN single point with band energies (12 atoms, 48 k-points, bands at 96 k-points): 6.4 min on 16 vCPUs (AMD EPYC).", "VASP, r²SCAN+SOC single point with band energies, 3 runs (12 atoms, 48 k-points): from 26 min (bands at 34 k-points) to 42 min (bands at 85 k-points) on 16 vCPUs (AMD EPYC), summing to 99 min.", "BoltzTraP2, band interpolation and Boltzmann transport (12 atoms, 11 bands, 161 irreducible k-points): 5 s on 4 vCPUs (AMD EPYC).", "BoltzTraP2, band interpolation and search for valleys (12 atoms, 11 bands, 161 irreducible k-points): 3 s on 4 vCPUs (AMD EPYC).", "Together these used 28 vCPU-hours."]}}